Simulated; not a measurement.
{"formula": "InCr2Se4", "space_group": "Fd-3m", "property": "magnetocrystalline anisotropy and orbital moments", "method": {"name": "r²SCAN with spin–orbit coupling, by second variation with a local stand-in for r²SCAN's exchange–correlation kernel in the spins' response", "program": "dft", "known_error": "We haven't tested its orbital moments against measurements."}, "notes": ["Orbital moments are means over a site's atoms, within atomic spheres, in second variation, and positive where parallel to the atom's spin.", "The finest k-mesh has 125 points, with 179 empty bands and a smearing of 0.1 eV.", "The remaining notes are on the crystal's structure and ground state.", "Without a U, r²SCAN can turn an insulating sulfide or selenide with moments into a metal, as r²SCAN did GaV₄S₈ in our tests, though most such metals had no gap in HSE06 either.", "r²SCAN can give a metal moments that are too large, or that the real one lacks, and can choose the wrong order."], "structure": {"origin_choice": 2, "cell": {"a": 10.925}, "sites": [["In", "8a", 0.125, 0.125, 0.125], ["Cr", "16d", 0.5, 0.5, 0.5], ["Se", "32e", 0.2641, 0.2641, 0.2641]], "relaxed_in": "r²SCAN", "starting_structure": "a calculated one from the Open Quantum Materials Database"}, "values": {"anisotropy_constant_MJ_per_m3": null, "spin_magnetisation_T": 0.49, "orbital_moments_μB": {"spins along a": {"Cr": -0.009, "Se": 0.003}}}, "ground_state": {"method": "r²SCAN", "program": "dft", "energy_above_hull_meV_per_atom": 12, "magnetic_order": "ferromagnetic"}, "notes_on_the_results": {"notes": ["Spin–orbit coupling is added to the collinear state by second variation. In r²SCAN the spin moments within atomic spheres are In 0.06, Cr 3.25, Se −0.09 μB.", "The crystal and its order are cubic, so to second order in the coupling no direction is favoured. The fourth-order constant that is left isn't calculated. In a metal it is usually some hundredths of a MJ/m³, but can be much more where an atom has a large orbital moment."]}, "run_times": {"this_property": ["r²SCAN single point with force-theorem magnetic anisotropy (14 atoms, 5×5×5 k-mesh, spin-polarised): 85 s on 4 vCPUs (AMD EPYC)."]}}